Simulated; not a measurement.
{"formula": "BiCuGe2S6", "space_group": "C2/c", "property": "effective masses", "method": {"name": "r²SCAN without spin–orbit coupling or phonons, as the bare bands' conductivity masses, averaged over each edge's carriers at 300 K", "program": "The DFT code and BoltzTraP2 26.3.1", "known_error": "Without spin–orbit coupling, masses in compounds of Tl, Pb, Bi, Po or At can be far off, and in our tests on two lead chalcogenides were about four times the measured ones or more."}, "notes": ["A carrier's mass is the harmonic mean over directions.", "The distance to the next band is the least at one k-point, among the states within 0.1 eV of the edge.", "Spin–orbit coupling on its heavy atoms can change the masses markedly.", "Coordinates of k are in the reciprocal axes of the conventional cell.", "The remaining notes are on the crystal's structure and ground state.", "r²SCAN puts Cu's and Ag's filled d levels too high, so such a compound's gap is typically 0.6 to 1.1 eV too narrow, and can close.", "With spin–orbit coupling a gap in r²SCAN is usually too narrow, so it needn't be nearer the real one than the gap without."], "structure": {"cell": {"a": 12.609, "b": 11.704, "c": 6.63, "beta": 109.69}, "sites": [["Bi", "4e", 0, 0.1293, 0.25], ["Cu", "4e", 0, 0.7657, 0.25], ["Ge", "8f", 0.1943, 0.4259, 0.2257], ["S", "8f", 0.1176, 0.0751, 0.6779], ["S", "8f", 0.1312, 0.2587, 0.073], ["S", "8f", 0.1298, 0.4259, 0.5034]], "relaxed_in": "r²SCAN", "starting_structure": "a calculated one from the Alexandria database"}, "values": {"electron_mass_mₑ": 0.5, "electron_masses_by_direction_mₑ": {"at 19° from the normal to the bc plane": 0.39, "at 19° from c": 0.56, "along b": 0.62}, "electron_density_of_states_mass_mₑ": 0.8, "effective_density_of_conduction_states_at_300_K_per_cm3": 1.8e+19, "conduction_bottom_at": "zone-boundary point k = (0.5, 0.5, −0.5)", "distance_to_the_next_conduction_band_eV": 0.53, "hole_mass_mₑ": 1.1, "hole_masses_by_direction_mₑ": {"at 9° from the normal to the bc plane": 0.78, "along b": 1.2, "at 9° from c": 1.9}, "hole_density_of_states_mass_mₑ": 1.2, "effective_density_of_valence_states_at_300_K_per_cm3": 3.3e+19, "valence_top_at": "zone-boundary point k = (1, 0, 0)", "distance_to_the_next_valence_band_eV": 0.24}, "ground_state": {"method": "r²SCAN", "program": "dft", "energy_above_hull_meV_per_atom": 100, "magnetic_order": "none"}, "run_times": {"this_property": ["r²SCAN single point with band energies, 6 runs (20 atoms, 24 k-points): from 21 s (bands at 39 k-points) to 39 s (bands at 320 k-points) on 16 vCPUs, summing to 2.8 min.", "BoltzTraP2, band interpolation and Boltzmann transport (20 atoms, 5 bands, 621 irreducible k-points): 13 s on 4 vCPUs (Intel Xeon).", "Together these used 46 vCPU-minutes."]}}